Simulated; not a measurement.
{"formula": "C19H13Br2N3O2", "space_group": "C2/c", "property": "electric field gradients and quadrupole couplings", "method": {"name": "r²SCAN+rVV10", "program": "dft", "known_error": "In our tests on 74 crystals, 83 quadrupole couplings of various elements lay typically 10% from the measured ones, and within 25% four times in five, though small ones can be far off."}, "notes": ["The gradients are for atoms at rest. Vzz is the tensor's principal value of largest size. A coupling is the size of eQVzz/h, for the isotope's tabulated quadrupole moment Q (Stone, IAEA, INDC(NDS)-0833, 2021). A site's number counts its element's sites in the structure's order.", "Our tests had no ²H, and no ¹⁴N in a molecule. Where water or a CH₃, NH₃ or NH₄ group turns, a measured coupling is an average, and can be far smaller.", "The remaining notes are on the crystal's structure and ground state.", "In a crystal of molecules, the gap in r²SCAN+rVV10 was typically 35 to 45% narrower than by G₀W₀ in our tests."], "caution": "Some of these results are doubtful; see the notes after them.", "structure": {"cell": {"a": 9.447, "b": 22.469, "c": 8.64, "beta": 107.87}, "sites": [["C", "4e", 0, 0.1611, 0.25], ["C", "8f", 0.0489, 0.3972, 0.536], ["C", "8f", 0.0661, 0.3398, 0.486], ["C", "8f", 0.0792, 0.0681, 0.1731], ["C", "8f", 0.0817, 0.13, 0.1681], ["C", "8f", 0.1316, 0.4431, 0.4992], ["C", "8f", 0.1677, 0.0331, 0.088], ["C", "8f", 0.1655, 0.327, 0.4011], ["C", "8f", 0.229, 0.4314, 0.4094], ["C", "8f", 0.2458, 0.373, 0.3617], ["H", "4e", 0, 0.2093, 0.25], ["H", "8f", 0.0318, 0.4066, 0.9015], ["H", "8f", 0.1203, 0.488, 0.5383], ["H", "8f", 0.1477, 0.1522, 0.1026], ["H", "8f", 0.1483, 0.0349, 0.7309], ["H", "8f", 0.1791, 0.282, 0.3628], ["H", "8f", 0.1792, 0.1361, 0.7086], ["O", "8f", 0.2135, 0.0561, 0.9831], ["N", "4e", 0, 0.0377, 0.25], ["N", "8f", 0.1902, 0.0242, 0.6391], ["Br", "8f", 0.0572, 0.2783, 0.9746]], "relaxed_in": "r²SCAN+rVV10", "starting_structure": "a measured one from the Crystallography Open Database"}, "values": {"sites": {"C1": {"Vzz_1e21_V_per_m2": 3.8, "asymmetry": 0.03}, "C2": {"Vzz_1e21_V_per_m2": 2.69, "asymmetry": 0.21}, "C3": {"Vzz_1e21_V_per_m2": -3.37, "asymmetry": 0.88}, "C4": {"Vzz_1e21_V_per_m2": 2.36, "asymmetry": 0.61}, "C5": {"Vzz_1e21_V_per_m2": 3.37, "asymmetry": 0.08}, "C6": {"Vzz_1e21_V_per_m2": 2.54, "asymmetry": 0.31}, "C7": {"Vzz_1e21_V_per_m2": 3.11, "asymmetry": 0.61}, "C8": {"Vzz_1e21_V_per_m2": 2.47, "asymmetry": 0.17}, "C9": {"Vzz_1e21_V_per_m2": -2.94, "asymmetry": 0.08}, "C10": {"Vzz_1e21_V_per_m2": 2.31, "asymmetry": 0.18}, "H1": {"Vzz_1e21_V_per_m2": 2.88, "asymmetry": 0.03, "isotope": "2H", "quadrupole_coupling_size_MHz": 0.199, "highest_NQR_line_MHz": 0.151}, "H2": {"Vzz_1e21_V_per_m2": 2.87, "asymmetry": 0.08, "isotope": "2H", "quadrupole_coupling_size_MHz": 0.198, "highest_NQR_line_MHz": 0.153}, "H3": {"Vzz_1e21_V_per_m2": 2.87, "asymmetry": 0.05, "isotope": "2H", "quadrupole_coupling_size_MHz": 0.198, "highest_NQR_line_MHz": 0.151}, "H4": {"Vzz_1e21_V_per_m2": 2.86, "asymmetry": 0.04, "isotope": "2H", "quadrupole_coupling_size_MHz": 0.198, "highest_NQR_line_MHz": 0.15}, "H5": {"Vzz_1e21_V_per_m2": 3.22, "asymmetry": 0.2, "isotope": "2H", "quadrupole_coupling_size_MHz": 0.223, "highest_NQR_line_MHz": 0.178}, "H6": {"Vzz_1e21_V_per_m2": 2.9, "asymmetry": 0.07, "isotope": "2H", "quadrupole_coupling_size_MHz": 0.2, "highest_NQR_line_MHz": 0.153}, "H7": {"Vzz_1e21_V_per_m2": 2.86, "asymmetry": 0.09, "isotope": "2H", "quadrupole_coupling_size_MHz": 0.197, "highest_NQR_line_MHz": 0.152}, "O": {"Vzz_1e21_V_per_m2": -15.4, "asymmetry": 0.21, "isotope": "17O", "quadrupole_coupling_size_MHz": 9.53, "highest_NQR_line_MHz": 2.83}, "N1": {"Vzz_1e21_V_per_m2": -9.55, "asymmetry": 0.25, "isotope": "14N", "quadrupole_coupling_size_MHz": 4.72, "highest_NQR_line_MHz": 3.83}, "N2": {"Vzz_1e21_V_per_m2": -6.37, "asymmetry": 0.45, "isotope": "14N", "quadrupole_coupling_size_MHz": 3.15, "highest_NQR_line_MHz": 2.72}, "Br": {"Vzz_1e21_V_per_m2": 73.0, "asymmetry": 0.08, "Vzz_axis": "towards a neighbouring C", "isotope": "79Br", "quadrupole_coupling_size_MHz": 545, "highest_NQR_line_MHz": 273}}}, "ground_state": {"method": "r²SCAN+rVV10", "program": "dft", "energy_above_hull_meV_per_atom": 280, "magnetic_order": "none"}, "notes_on_the_results": {"notes": ["Among the atoms of Br, Vzz lies along 2 different directions.", "By Löwdin's projections, Br's p orbital along the axis of Vzz holds 1.22 electrons, and the two across it 1.95 each on average. These counts move charge from anions to cations, so they compare only between sites with like neighbours, and to about 0.03 electron. In our tests such counts followed large changes of a gradient, but not always those of about 10%.", "Where the asymmetry is near 1, Vzz's sign and axis say little."]}, "run_times": {"this_property": ["r²SCAN+rVV10 single point with electric field gradients (78 atoms, 48 k-points): 21 s on 16 vCPUs (AMD EPYC).", "r²SCAN+rVV10 single point (78 atoms, 48 k-points): 44 s on 16 vCPUs (AMD EPYC).", "Together these used 17 vCPU-minutes."]}}